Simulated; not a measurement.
{"series": "Ti on Li's site in different crystals", "what_changes": "the host, in order of its band gap", "about": "These values are gathered from the members' own records, and the series may have further members that aren't given here. A pair of members is compared in the methods that have both. The methods disagree on it if two put it in opposite orders, each by more than any stated margin, and it's otherwise too close to tell if one is within that margin. Signs are counted likewise. A percentage is null where the mean size is within the margin. Agreement between methods doesn't show that they're right.", "quantities": [{"quantity": "the donor level, at which it stops being positive, in eV below the conduction-band bottom", "methods_and_checks": ["Each member is one guest atom in a supercell at one k-point, corrected for the cell's size, and usually by a larger cell in r²SCAN, which in narrow gaps has four. With VASP its structures were searched for in PBEsol and relaxed in r²SCAN, with rVV10 where that is named. The hybrids HSE06 and DD-RSH-CAM, in our DFT code, start mainly from those and from each other's, and r²SCAN's levels are set against HSE06's band edges, so the three aren't independent. Spin–orbit coupling is left out. Where an element has several sites, members may be on different ones. A value that isn't settled is left out, and the members' own records have further doubts. On 104 measured levels r²SCAN was 14% of the gap off on average, which passed our mark. It missed on 3d metals on a site and in Ge. On 105 measured levels HSE06 was 13% of the gap off on average, which passed our mark. It missed on 3d metals on a site, on interstitials and in Ge. On 98 measured levels DD-RSH-CAM was 16% of the gap off on average, which passed our mark. It missed on 3d metals on a site, on interstitials, in Ge, on single acceptors, on interstitial hydrogen and on 3d metals. The tests of the method as it's run here weren't blind: the calculation, and our rules for which values count, were refined after results on those cases had been seen, though nothing was fitted to them. In earlier blind tests against measurement, all three passed our mark on hydrogen and missed it on single donors, and r²SCAN passed it on 3d metals and missed it on single acceptors. A level in the gap is never negative, so the tally of signs says nothing here."], "members": [{"member": "LiNbO3 (R3c)", "note": "A spread carrier makes it less sure in HSE06. It isn't settled in r²SCAN.", "HSE06": 0.45, "DD-RSH-CAM": 0.96}, {"member": "LiTaO3 (R3c)", "r²SCAN": 0.57, "HSE06": 0.31, "DD-RSH-CAM": 0.57}], "agreement": {"margin": 0.05, "all methods": {"on_each_member's_sign": {"agree": 2, "disagree": 0}, "on_each_pair's_order": {"agree": 1, "disagree": 0}}, "DD-RSH-CAM against HSE06": {"on_each_member's_sign": {"agree": 2, "disagree": 0}, "on_each_pair's_order": {"agree": 1, "disagree": 0}, "mean_difference": 0.385, "mean_absolute_difference_as_percent_of_the_mean_size": 101.3, "mean_absolute_difference_in_changes_between_members_as_percent_of_their_mean_size": 178.6}}}, {"quantity": "formation energy from the elements at 0 K, with the Fermi level in mid-gap, in eV", "methods_and_checks": ["The guest comes from its element at 0 K, and any atom that it replaces returns to its own, so no compound limits their chemical potentials. The Fermi level is in the middle of HSE06's gap, and each method has its own lowest charge there. The elements have r²SCAN's structures and magnetic orders in each method, but for weak moments and moves worth under 0.05 eV, and any change that r²SCAN found in a larger supercell is added in each. Unless it's noted otherwise, the r²SCAN and rev-vdW-DF2 values are VASP's, shifted by our DFT code's difference from it on single points in r²SCAN. The HSE06 value comes from the same code and supercells as its levels, with no dispersion forces. The rev-vdW-DF2 value comes from single points in VASP on r²SCAN's structures and spins, at each charge within 0.5 eV of the lowest in r²SCAN. HSE06's and rev-vdW-DF2's formation energies haven't been checked against measurements."], "members": [{"member": "LiNbO3 (R3c)", "note": "HSE06's value rests on elemental Ti, and a hybrid is poorly suited to a metal with partly filled d bands.", "r²SCAN": -4.7, "HSE06": -4.7, "rev-vdW-DF2": -4.23}, {"member": "LiTaO3 (R3c)", "note": "HSE06's value rests on elemental Ti, and a hybrid is poorly suited to a metal with partly filled d bands.", "r²SCAN": -3.71, "HSE06": -3.93, "rev-vdW-DF2": -3.36}], "agreement": {"margin": 0.1, "all methods": {"on_each_member's_sign": {"agree": 2, "disagree": 0}, "on_each_pair's_order": {"agree": 1, "disagree": 0}}, "HSE06 against r²SCAN": {"on_each_member's_sign": {"agree": 2, "disagree": 0}, "on_each_pair's_order": {"agree": 1, "disagree": 0}, "mean_difference": -0.11, "mean_absolute_difference_as_percent_of_the_mean_size": 2.6, "mean_absolute_difference_in_changes_between_members_as_percent_of_their_mean_size": 22.2}, "rev-vdW-DF2 against r²SCAN": {"on_each_member's_sign": {"agree": 2, "disagree": 0}, "on_each_pair's_order": {"agree": 1, "disagree": 0}, "mean_difference": 0.41, "mean_absolute_difference_as_percent_of_the_mean_size": 9.8, "mean_absolute_difference_in_changes_between_members_as_percent_of_their_mean_size": 12.1}}}]}